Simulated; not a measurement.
{"formula": "ScVO2(SeO3)2", "space_group": "P2_1/c", "property": "orbital make-up of the electronic states", "method": {"name": "r²SCAN, with Löwdin's projections of the states", "program": "our DFT code", "known_error": "In our tests on 61 crystals, our DFT code and VASP agreed within 0.05 eV on a centre and 1 point on a share nine times in ten, but another choice of orbitals often changes a share by 10 to 60% of itself, and typically moves a centre by 0.1 eV, or by 0.3 for an early metal's d and 0.7 for a metal's p."}, "notes": ["Our DFT code projects the states on free atoms' orbitals, made orthogonal by Löwdin's method, and our own script averages over energy, so counts and shares are approximate.", "A shell's centre is the mean energy of the middle 80% of its filled states, over all its element's atoms, and its marks are the means around their 10% and 90% points. Its count includes its share of the bonds, so a formally empty shell has one too.", "What a shell has below the lowest energy that is counted, as in the 2s bands of N, O and F, is left out, so its count can be short.", "Energies are from the valence-band top, and states are counted down to −12 eV. A shell may have gaps between its marks, so its centre is a mean and needn't be a level. Weight in a distant band can pull a mark far out, and the centre too.", "The shares of the highest filled and the lowest empty state are means over any states that are degenerate with them. Those within 0.3 eV can differ, since a flatter band nearby can outweigh that state.", "The rest of the states lies in shells that aren't named, such as most elements' outer s, or in no orbital, as between the atoms. Most metals' empty p shells aren't projected on, so their neighbours' counts and shares take in part of that weight.", "The d shell of Sc is wide enough to take in part of the neighbours' states, so its weight in the filled states can be too high.", "These states are calculated without spin–orbit coupling, which would split Se 4p.", "The remaining notes are on the crystal's structure and ground state.", "In our tests on thirteen oxides of pentavalent V, the gap in r²SCAN was from 13% narrower than the measured one to 30% wider, and more often wider."], "values": {"filled_shells": {"Sc 3d": {"electrons_per_atom": 1.1, "centre_eV": -3.11, "lower_mark_eV": -6.4, "upper_mark_eV": -1.0}, "V 3d": {"electrons_per_atom": 2.9, "centre_eV": -3.23, "lower_mark_eV": -5.3, "upper_mark_eV": -1.5}, "Se 4p": {"electrons_per_atom": 2.0, "centre_eV": -4.73, "lower_mark_eV": -6.3, "upper_mark_eV": -1.3}, "O 2p": {"electrons_per_atom": 4.8, "centre_eV": -2.57, "lower_mark_eV": -5.7, "upper_mark_eV": -0.7}}, "shares_within_0.3_eV_of_the_valence_band_top_percent": {"O 2p": 81, "Se 4p": 8, "Sc 3d": 2, "the rest": 9}, "shares_within_0.3_eV_of_the_conduction_band_bottom_percent": {"V 3d": 66, "O 2p": 25, "Sc 3d": 3, "Se 4p": 3, "the rest": 3}, "shares_of_the_highest_filled_state_percent": {"O 2p": 77, "Se 4p": 10, "Sc 3d": 2, "the rest": 11}, "shares_of_the_lowest_empty_state_percent": {"V 3d": 68, "O 2p": 24, "Se 4p": 4, "Sc 3d": 1, "the rest": 3}}, "structure": {"cell": {"a": 9.005, "b": 5.138, "c": 15.037, "beta": 110.46}, "sites": [["Sc", "4e", 0.1927, 0.1954, 0.1105], ["V", "4e", 0.3715, 0.6472, 0.0162], ["Se", "4e", 0.06, 0.1942, 0.3697], ["Se", "4e", 0.3939, 0.7092, 0.8045], ["O", "4e", 0.0023, 0.5219, 0.5997], ["O", "4e", 0.1072, 0.5123, 0.1645], ["O", "4e", 0.1593, 0.0801, 0.4841], ["O", "4e", 0.2959, 0.7268, 0.8839], ["O", "4e", 0.3001, 0.6107, 0.5609], ["O", "4e", 0.3193, 0.0662, 0.2475], ["O", "4e", 0.4167, 0.0972, 0.6266], ["O", "4e", 0.4403, 0.2122, 0.4597]], "relaxed_in": "r²SCAN", "starting_structure": "a measured one from the Crystallography Open Database"}, "ground_state": {"method": "r²SCAN", "program": "our DFT code", "energy_above_hull_meV_per_atom": 0, "magnetic_order": "none"}, "notes_on_the_results": {"notes": ["The remaining notes are on the crystal's structure and ground state.", "Another structure of this formula, a measured one (COD 4336279) in space group P2_1/c too but with its atoms arranged differently, lies 7 meV per atom above the crystal."]}, "run_times": {"this_property": ["Our DFT code, r²SCAN single point with density of states (48 atoms, 45 k-points, 308-point k-mesh for the density of states): 3.9 min on 16 vCPUs (AMD EPYC)."]}}